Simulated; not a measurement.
{"formula": "Ti2IrAl3", "space_group": "P6_3/mmc", "property": "optical response and colour of a metal", "method": {"name": "r²SCAN", "program": "dft", "known_error": "In our tests on 21 metals, its reflectance near 633 nm missed the measured one by 4 percentage points in the median, but by 19 to 28 in copper, TiN and AuAl₂, and in an earlier test by 38 in VN."}, "notes": ["The spectrum is that of independent particles, without local fields or spin–orbit coupling. The free electrons' damping isn't calculated, but taken as 0.1 eV. The transitions between bands are smeared by 0.1 eV, and their lifetimes, which would smooth peaks and dips, are left out.", "A reflectance is a flat surface's at normal incidence, and the colour is that of its mirror reflection in daylight. They and ε are means over polarisations. The film is free-standing and has that mean ε, and the sunlight is AM1.5G. The sphere is far smaller than the wavelength, and a value for a range is a mean over photon energy.", "These are the figures of the magnetic order that is given, and can change much with that order. The plasma energy and colour can be far off if the moments are false.", "The lowest plasmon is taken as the first energy at which ε₁ rises through zero with an ε₂ under 2, or under 5 if that zero is sharp. The strongest peak of energy loss can lie far higher. Over 8 eV ε₁ often grazes zero, so the plasmon can be many eV wide, and another zero could have counted. Its energy hasn't been tested against measurement.", "The remaining notes are on the crystal's structure and ground state.", "r²SCAN can give a metal moments that are too large, or that the real one lacks, and can choose the wrong order."], "values": {"unscreened_plasma_energy_of_free_electrons_eV": 2.56, "least_unscreened_plasma_energy_over_polarisations_eV": 2.25, "polarisation_of_plasmon_and_onset": "along c", "lowest_plasmon_eV": 18.69, "interband_onset_eV": null, "reflectance_percent": {"450 nm": 47, "550 nm": 54, "633 nm": 59, "650 nm": 58}, "permittivity_at_633_nm": {"ε1": -1.6, "ε2": 26}, "interband_ε2": {"0.5 eV": 50, "0.75 eV": 43, "1 eV": 40, "1.25 eV": 31, "1.5 eV": 24, "2 eV": 24, "3 eV": 12, "5 eV": 9.9}, "plasmonic_quality_−ε1/ε2_at_633_nm": 0.06, "colour_CIELAB": {"L*": 79, "a*": 0, "b*": 8, "C*": 8}, "sunlight_absorbed_by_an_opaque_piece_percent": 44, "daylight_through_a_10_nm_film_percent": 23, "width_of_hyperbolic_range_eV": 0.0, "absorption_of_a_small_sphere_in_water_um2_per_um3": {"400 to 700 nm": 16, "700 to 1350 nm": 4.6}, "mean_interband_ε2_from_800_to_2500_nm": 37}, "structure": {"cell": {"a": 5.141, "c": 8.12}, "sites": [["Ti", "4f", "1/3", "2/3", 0.0646], ["Ir", "2a", 0, 0, 0], ["Al", "6h", 0.8314, 0.6628, 0.25]], "relaxed_in": "r²SCAN", "starting_structure": "a calculated one, made by putting other elements into a structure from the Materials Project or the Crystallography Open Database and relaxing it with the learned potential PET-OMat"}, "ground_state": {"method": "r²SCAN", "program": "dft", "energy_above_hull_meV_per_atom": 56, "magnetic_order": "ferromagnetic"}, "notes_on_the_results": {"notes": ["The free electrons' plasma energy is 2.56 eV (2.2 across c and 3.1 along c). The plasmon is given for light polarised along c, where the crystal conducts best. That polarisation's ε₁ first rises through zero at 0.81 eV, but with an ε₂ of 42 that is too damped to count as a plasmon. The lowest zero that is sharp, or has little loss, is the plasmon at 18.69 eV.", "For light polarised along c, the ε₂ of the transitions between bands is already over 1 at 0.3 eV, the lowest energy that is looked at, so no onset is given. A clear window, in which it stays under 1 just above the plasmon, is looked for only where the plasmon lies under 5 eV.", "At 633 nm, by axis, ε is −2.5 + 25i across c and 0.34 + 27i along c.", "The absorption of a small sphere of it in water has no strong, clear peak between 0.5 and 5 eV, but rises to 49 μm² per μm³ by 5 eV. The sphere's plasmon needs ε₁ near −3.5 and a small ε₂.", "From 3.36 eV to 5.79 eV, ε₁ is negative for one polarisation and positive for another, and that is the widest of several such stretches. But to count as hyperbolic it has to be larger in size than ε₂ in both, and no such range is 0.05 eV wide. Within that stretch it comes nearest at 4.21 eV, where ε is 3.0 + 9.0i across c and −3.4 + 10i along c."]}, "run_times": {"this_property": ["r²SCAN single point with independent-particle optics (12 atoms, 600 k-points, 87 empty bands, k·p interpolation between the k-points, spin-polarised): 11 min on 16 vCPUs (AMD EPYC)."]}}